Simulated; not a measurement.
{"formula": "Sc2PdGa", "space_group": "P4/mmm", "property": "orbital make-up of the electronic states", "method": {"name": "r²SCAN, with Löwdin's projections of the states", "program": "our DFT code", "known_error": "In our tests on 61 crystals, our DFT code and VASP agreed within 0.05 eV on a centre and 1 point on a share nine times in ten, but another choice of orbitals often changes a share by 10 to 60% of itself, and typically moves a centre by 0.1 eV, or by 0.3 for an early metal's d and 0.7 for a metal's p."}, "notes": ["Our DFT code projects the states on free atoms' orbitals, made orthogonal by Löwdin's method, and our own script averages over energy, so counts and shares are approximate.", "A shell's centre is the mean energy of the middle 80% of its filled states, over all its element's atoms, and its marks are the means around their 10% and 90% points. Its count includes its share of the bonds, so a formally empty shell has one too.", "Energies are from the Fermi level, and states are counted down to −12 eV, or −17 for Sc 3d, Ga 4s and Ga 4p. A shell may have gaps between its marks, so its centre is a mean and needn't be a level. Weight in a distant band can pull a mark far out, and the centre too.", "Densities of states are of both spins, and are converged to about 5%, except beside narrow peaks and in dips. Those at the Fermi level are averaged over about 0.1 eV, so beside a steep edge they take in its tail.", "The rest of the states lies in shells that aren't named, such as most elements' outer s, or in no orbital, as between the atoms. Most metals' empty p shells aren't projected on, so their neighbours' counts and shares take in part of that weight.", "The d shell of Sc is wide enough to take in part of the neighbours' states, so its weight in the filled states and at the Fermi level can be too high."], "structure": {"cell": {"a": 4.673, "c": 3.355}, "sites": [["Sc", "2e", 0, 0.5, 0.5], ["Pd", "1a", 0, 0, 0], ["Ga", "1c", 0.5, 0.5, 0]], "relaxed_in": "r²SCAN", "starting_structure": "a calculated one from the Alexandria database"}, "values": {"filled_shells": {"Sc 3d": {"electrons_per_atom": 1.8, "centre_eV": -2.13, "lower_mark_eV": -4.9, "upper_mark_eV": -0.3}, "Pd 4d": {"electrons_per_atom": 9.3, "centre_eV": -3.58, "lower_mark_eV": -4.2, "upper_mark_eV": -2.5}, "Ga 4s": {"electrons_per_atom": 1.3, "centre_eV": -6.59, "lower_mark_eV": -8.0, "upper_mark_eV": -2.6}, "Ga 4p": {"electrons_per_atom": 2.6, "centre_eV": -2.45, "lower_mark_eV": -4.9, "upper_mark_eV": -0.6}}, "states_at_the_fermi_level_per_eV_per_atom": 0.47, "mean_states_per_eV_per_atom_in_ranges_from_the_fermi_level": {"−1.5 to 0 eV": 0.53, "−0.3 to 0 eV": 0.52, "0 to 0.3 eV": 0.45, "0 to 1.5 eV": 0.99}, "shares_at_the_fermi_level_percent": {"Sc 3d": 59, "Ga 4p": 15, "Pd 4d": 10, "Ga 4s": 2, "the rest": 15}, "states_at_the_fermi_level_per_eV_per_atom_of_its_element": {"Sc 3d": 0.55, "Pd 4d": 0.19, "Ga 4s": 0.035, "Ga 4p": 0.28}}, "ground_state": {"method": "r²SCAN", "program": "our DFT code", "energy_above_hull_meV_per_atom": 3, "magnetic_order": "none"}, "notes_on_the_results": {"notes": ["Within 1.5 eV of the Fermi level the density of states, per eV and atom and averaged over about 0.1 eV, is highest (1.46) at +1.25 eV. Within 1.5 eV of the Fermi level it is lowest (0.44) at +0.10 eV."]}, "run_times": {"this_property": ["Our DFT code, r²SCAN single point with density of states (4 atoms, 704 k-points, 3,920-point k-mesh for the density of states): 26 s on 4 vCPUs (Intel Xeon)."]}}